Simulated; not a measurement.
{"formula": "Zr3Cu2Zn7", "space_group": "R-3m", "property": "a calculation that gave no result", "of": {"calculation": "magnetocrystalline anisotropy", "settings": {"functional": "r2SCAN", "self-consistent": false}}, "method": {"name": "magnetocrystalline anisotropy, for the crystal as relaxed in r²SCAN", "program": "dft"}, "notes": ["The remaining notes are on the crystal's structure and ground state.", "r²SCAN can give a metal moments that are too large, or that the real one lacks, and can choose the wrong order."], "structure": {"cell": {"a": 5.128, "c": 24.55}, "sites": [["Zr", "3a", 0, 0, 0], ["Zr", "6c", 0, 0, 0.1428], ["Cu", "6c", 0, 0, 0.3345], ["Zn", "3b", 0, 0, 0.5], ["Zn", "18h", 0.1641, 0.8359, 0.2517]], "relaxed_in": "r²SCAN", "starting_structure": "a calculated one from the Alexandria database"}, "ground_state": {"method": "r²SCAN", "program": "dft", "energy_above_hull_meV_per_atom": 18, "magnetic_order": "ferromagnetic"}, "notes_on_the_results": {"notes": ["The anisotropy is not settled, since the spins' response to spin–orbit coupling could not be solved."]}, "run_times": {"this_calculation": ["r²SCAN single point with force-theorem magnetic anisotropy, stopped by an error (12 atoms, 256 k-points, spin-polarised): 49 s on 16 vCPUs (Intel Xeon)."]}}